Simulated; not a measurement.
{"formula": "ZnInVF6", "space_group": "C2", "property": "relaxed structure and formation energy", "method": {"name": "r²SCAN+U (U = 1 eV on V)", "program": "dft", "known_error": "On oxides and halides with a U in our tests, it missed measured formation enthalpies by 0.03 eV per atom and volumes by 1% on average. Its competing phases and elements may have used any of our builds. Put on one zero, their energies agreed within 0.13 meV per atom in nine of ten, but about one magnetic run in fifty ended in another state."}, "notes": ["A learned potential took the relaxation's first steps, and DFT finished it. No distortion of lower symmetry was looked for, except any that an order of spins or orbitals brings, so the crystal may be unstable against one.", "The hull is built from a list of measured and predicted phases of these elements, in the same method. Most of those were relaxed by a learned potential and then loosely by DFT, which in a few left the potential's cell as it was.", "The energies of the metals with a U, and of O₂, F₂ and Cl₂, each have a shift that is fitted to measured formation enthalpies.", "In our tests on fluorides of Cr and Co, the method favoured the metal's higher valence by about 0.2 eV per metal atom, which bears on the energy above the hull.", "A label such as F1 counts that element's sites, in the structure's order.", "The formation energy is relative to hcp Zn, tetragonal In, V's fitted energy and F₂'s fitted energy.", "Our list of phases has no other structure of this formula, so none was compared.", "In our tests on five chlorides and bromides, the gap in r²SCAN with a U was up to 1.5 eV too narrow. We have tested no fluoride, whose gap may be several eV too narrow.", "r²SCAN+U can choose the wrong magnetic order, or give one to a crystal that really has none.", "With a U, an order of the d orbitals can distort a crystal far more than it really does."], "caution": "Some of these results are doubtful; see the notes after them.", "values": {"formation_energy_eV_per_atom": -2.66, "energy_above_hull_meV_per_atom": 49, "band_gap_eV": 1.66, "gap_is_direct": true, "least_direct_gap_eV": 1.66, "density_g_per_cm3": 3.92, "volume_Å3_per_atom": 16.23, "magnetic_order": "ferromagnetic", "kind_of_order_is_decided_in_this_method": false, "net_moment_μB_per_formula_unit": 2.0, "dimensions_of_bonding": 3, "is_polar": true, "nearest_neighbours_Å": {"V–F": 1.92, "Zn–F": 2.02, "In–F": 2.69}, "neighbours": {"Zn": "6 F (2 at 2.02, 2 at 2.03 and 2 at 2.06 Å) [ZnF₆ octahedron, angles 76 to 97°]", "In": "6 F (2 at 2.69, 2 at 2.76 and 2 at 2.82 Å) [InF₆ octahedron, angles 78 to 106°]", "V": "6 F (2 at 1.92, 2 at 1.95 and 2 at 1.98 Å) [VF₆ octahedron, angles 80 to 99°]", "F1": "1 V at 1.95 Å, 1 Zn at 2.03 Å (V–F–Zn 102°) and 1 In at 2.76 Å", "F2": "1 V at 1.92 Å, 1 Zn at 2.06 Å (V–F–Zn 101°) and 1 In at 2.82 Å", "F3": "1 V at 1.98 Å, 1 Zn at 2.02 Å (V–F–Zn 101°) and 1 In at 2.69 Å"}, "shortest_distances_of_other_pairs_Å": {"Zn–V": 3.08}, "lowest_mixture_of_other_formulas": [{"formula": "InVF4", "space_group": "C2/c", "share_of_atoms": 0.667, "formation_energy_eV_per_atom": -2.761, "structure_is_from": "Alexandria"}, {"formula": "ZnF2", "space_group": "P4_2/mnm", "share_of_atoms": 0.333, "formation_energy_eV_per_atom": -2.605, "structure_is_from": "the Materials Project"}], "energy_above_that_mixture_meV_per_atom": 49}, "structure": {"cell": {"a": 5.393, "b": 9.181, "c": 5.9, "beta": 90.64}, "sites": [["Zn", "2a", 0, 0, 0], ["In", "2b", 0, 0.6768, 0.5], ["V", "2a", 0, 0.3373, 0], ["F", "4c", 0.1194, 0.1741, 0.1834], ["F", "4c", 0.182, 0.4732, 0.1853], ["F", "4c", 0.1958, 0.8531, 0.184]], "relaxed_in": "r²SCAN+U (U = 1 eV on V)", "before_relaxation": {"source": "a calculated one from the Alexandria database", "space_group": "P312", "cell": {"a": 5.476, "c": 5.884}, "sites": [["Zn", "1a", 0, 0, 0], ["In", "1d", "1/3", "2/3", 0.5], ["V", "1e", "2/3", "1/3", 0], ["F", "6l", 0.3455, 0.0537, 0.1871]]}}, "notes_on_the_results": {"notes": ["The lowest orders that were compared lie within 1 meV per magnetic atom of each other, so in this method the crystal would order only below about 10 K, if at all, unless other pairs of spins couple more strongly.", "The crystal's relaxation began in space group P312 with 9 atoms in the primitive cell, and didn't keep that symmetry.", "Through its 6 F, Zn shares edges with 3 V, and corners with 6 In. Through its 6 F, In shares corners with 6 Zn and 6 V. Through its 6 F, V shares edges with 3 Zn, and corners with 6 In.", "The magnetic order is undecided, since the lowest states are too close to rank with confidence.", "The gap depends on the order: in r²SCAN+U and on the same k-points, another state, with opposed spins and no net moment, has a gap that is 0.13 eV wider.", "Occupations of the d shells' natural orbitals, out of 1 for each spin, with U = 1 eV on V: V, majority 0.99 × 2, 0.21, 0.19, 0.12 and minority 0.18, 0.17, 0.09, 0.07, 0.06.", "The electrons with a U may settle in several states, and this is the lowest that a search found in this cell. The orbitals with a U have less symmetry than the starting structure, and the atoms were free to follow.", "The band gap is direct, at the zone-boundary point k = (0, 1, 0.5). Both edges of the gap belong to the majority spin. Here k is in the reciprocal axes of the conventional cell."]}, "run_times": {"relaxation_and_ground_state": ["The learned potential PET-OMat, first guess at the structure, which DFT may not use (9 atoms): 7 s on 4 vCPUs (Intel Xeon).", "r²SCAN+U single point (9 atoms, 81 k-points, spin-polarised): 16 s on 4 vCPUs (AMD EPYC).", "r²SCAN+U search for the lowest filling of the orbitals, 3 runs (9 atoms, 3×3×3 k-mesh, spin-polarised, light settings): 15 to 83 s each on 4 vCPUs (AMD EPYC), summing to 2.2 min.", "r²SCAN+U single point, 18 runs: from 8 s (9 atoms, 45 k-points, light settings) to 34 s (9 atoms, 81 k-points, spin-polarised) on 4 vCPUs (AMD EPYC), summing to 5.9 min.", "r²SCAN+U single point (18 atoms, 32 k-points, spin-polarised, light settings): 12 s on 16 vCPUs (AMD EPYC).", "r²SCAN+U relaxation (9 atoms, 81 k-points, spin-polarised, 10 steps): 68 s on 4 vCPUs (AMD EPYC).", "r²SCAN+U relaxation, 4 runs (spin-polarised): from 8 s (9 atoms, 60 k-points, 2 steps) to 23 s (18 atoms, 128 k-points, 2 steps) on 16 vCPUs (AMD EPYC), summing to 70 s.", "r²SCAN+U single point with band energies, 3 runs (9 atoms, 256 k-points, spin-polarised): from 16 s (bands at 41 k-points) to 20 s (bands at 35 k-points) on 16 vCPUs (AMD EPYC), summing to 55 s.", "Together these used 75 vCPU-minutes."]}}